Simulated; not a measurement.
{"formula": "MnZrF6", "space_group": "R-3", "property": "refractive index and optical absorption", "method": {"name": "r²SCAN+U by independent particles, moved to HSE06's gap, without excitons, local fields, phonons or spin–orbit coupling", "program": "dft", "known_error": "We have no test on magnets, and in our tests on 54 other crystals with direct gaps over 1.2 eV, it missed the refractive index measured below the gap by 3% on average."}, "notes": ["In a magnet one shift for all transitions is crude, and those within an ion's own shell, which colour many such crystals, are missing.", "The onsets share the error of HSE06's gap. We have no test on such salts of divalent manganese, and in our tests on ten ionic halides without moments, to which it gave 4 to 6 eV, HSE06 was 1.1 to 2.6 eV narrower than the measured band gap.", "The remaining notes are on the crystal's structure and ground state.", "In our tests on five chlorides and bromides, the gap in r²SCAN with a U was up to 1.5 eV too narrow. We have tested no fluoride, whose gap may be several eV too narrow.", "r²SCAN+U can choose the wrong magnetic order, or give one to a crystal that really has none."], "values": {"refractive_index_at_long_wavelengths": 1.45, "electronic_permittivity": 2.11, "refractive_index_at_589_nm": 1.46, "birefringence_at_long_wavelengths": 0.002, "birefringence_at_589_nm": 0.002, "abbe_number": 63, "onset_of_direct_absorption_at_1_per_μm_eV": 5.96, "onset_above_band_gap_eV": 0.01, "onset_of_direct_absorption_at_10_per_μm_eV": 6.02, "direct_absorption_at_589_nm_per_μm": 0, "efficiency_of_an_ideal_solar_cell_0.5_μm_thick_by_direct_absorption_percent": 0.0}, "structure": {"cell": {"a": 5.638, "c": 14.337}, "sites": [["Mn", "3a", 0, 0, 0], ["Zr", "3b", 0, 0, 0.5], ["F", "18f", 0.0079, 0.4286, 0.2479]], "relaxed_in": "r²SCAN+U (U = 1.7 eV on Mn)", "starting_structure": "a guess, made by putting other elements into another crystal's structure, and relaxing or resizing it with learned potentials"}, "ground_state": {"method": "r²SCAN+U", "program": "dft", "energy_above_hull_meV_per_atom": 16, "magnetic_order": "antiferromagnetic"}, "notes_on_the_results": {"notes": ["Every transition is moved up by 1.21 eV, which makes the least direct gap 5.94 eV, as in HSE06. That is also its band gap.", "The transition across r²SCAN+U's least direct gap is weak: its Kane energy 2|p|²/m is 0.03 eV, as a mean over polarisations (0.04 across c and 0.01 along c). No transition at that point up to 3.0 eV higher has a mean Kane energy of 1 eV. But absorption is strong just above that gap, so the transition across the least direct gap doesn't describe the edge.", "The polarisations' onsets lie close together: their spread, from where one reaches 1 per μm to where all do, is 0.03 eV.", "Up to 13 eV, the mean ε₂, smoothed, has peaks of 0.51 at 6.1 eV, 0.97 at 7.2 eV, 0.31 at 8.2 eV and 5.3 at 9.5 eV.", "The remaining notes are on the crystal's structure and ground state.", "The crystal lies 16 meV per atom above another structure of this formula, one from our own calculations in space group C2/m."]}, "run_times": {"this_property": ["HSE06 single point with band energies (16 atoms, 25 k-points, bands at 3 k-points, spin-polarised): 62 s on 16 vCPUs (AMD EPYC).", "r²SCAN+U single point with independent-particle optics, 2 runs (16 atoms, 196 k-points, spin-polarised): 19 s (1 k-point for the optics, 53 empty bands) and 9.6 min (74 empty bands) on 16 vCPUs (AMD EPYC).", "Together these used 2.9 vCPU-hours."]}}